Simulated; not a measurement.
{"formula": "Li4PbSnO6", "space_group": "C2", "property": "refractive index and optical absorption", "method": {"name": "r²SCAN by independent particles, moved to HSE06's gap, without excitons, local fields, phonons or spin–orbit coupling", "program": "dft", "known_error": "In our tests on 54 crystals with direct gaps over 1.2 eV, it missed the refractive index measured below the gap by 3% on average, while Abbe numbers were about a quarter too high, and absorption near the edge was often only half the measured."}, "notes": ["If p, d or f levels of Pb form a band edge, spin–orbit coupling mixes them, which can brighten a weak or forbidden transition, though not one that parity forbids, and can shrink the spread between polarisations.", "The onsets share the error of HSE06's gap. In our tests on 31 oxides and halides of Zn, Cd, Ga, In, Ge, Sn or Sb, HSE06's gap was nearly always narrower than the measured one, by 0.55 eV on average.", "The remaining notes are on the crystal's structure and ground state.", "The gap in r²SCAN is typically 20 to 30% too narrow, by our tests."], "structure": {"cell": {"a": 5.389, "b": 9.347, "c": 5.264, "beta": 109.71}, "sites": [["Li", "2a", 0, 0, 0], ["Li", "2a", 0, 0.3123, 0], ["Li", "2a", 0, 0.6694, 0], ["Li", "2b", 0, 0.1578, 0.5], ["Pb", "2b", 0, 0.491, 0.5], ["Sn", "2b", 0, 0.8251, 0.5], ["O", "4c", 0.2381, 0.8269, 0.2625], ["O", "4c", 0.232, 0.6648, 0.7428], ["O", "4c", 0.2419, 0.9811, 0.7391]], "relaxed_in": "r²SCAN", "starting_structure": "a calculated one from the Open Quantum Materials Database"}, "values": {"refractive_index_at_long_wavelengths": 1.93, "electronic_permittivity": 3.74, "refractive_index_at_589_nm": 1.98, "refractive_index_at_589_nm_by_polarisation": {"nearly perpendicular to the ab plane": 1.95, "along b": 2.0, "at 7° from a": 2.0}, "birefringence_at_long_wavelengths": 0.048, "birefringence_at_589_nm": 0.051, "abbe_number": 26, "onset_of_direct_absorption_at_1_per_μm_eV": 3.95, "onset_above_band_gap_eV": 0.28, "onset_of_direct_absorption_at_10_per_μm_eV": 4.43, "direct_absorption_at_589_nm_per_μm": 0, "efficiency_of_an_ideal_solar_cell_0.5_μm_thick_by_direct_absorption_percent": 0.1}, "ground_state": {"method": "r²SCAN", "program": "dft", "energy_above_hull_meV_per_atom": 10, "magnetic_order": "none"}, "notes_on_the_results": {"notes": ["Every transition is moved up by 0.94 eV, which makes the least direct gap 3.84 eV, as in HSE06. The band gap in HSE06 is 3.67 eV, and without phonons nothing is absorbed between the two.", "The transition across r²SCAN's least direct gap, at Γ, is weak: its Kane energy 2|p|²/m is 0.49 eV, as a mean over polarisations. That is summed over the 2 transitions within about 0.03 eV of the lowest. The first transition at that point whose mean Kane energy is 1 eV or more lies 0.35 eV higher.", "Some polarisation reaches 1 per μm at 3.88 eV, and at 4.15 eV all of them do, a spread of 0.27 eV. The first polarisation lies at 46° from c and the last at 11° from a, 74° apart.", "Up to 11 eV, the mean ε₂, smoothed by 0.1 eV, has peaks of 2.8 at 5.0 eV, 2.0 at 6.5 eV, 2.9 at 7.4 eV and 4.5 at 9.7 eV."]}, "run_times": {"this_property": ["HSE06 single point with band energies (12 atoms, 80 k-points, bands at 6 k-points): 21 s on 16 vCPUs (AMD EPYC).", "r²SCAN single point with independent-particle optics (12 atoms, 135 k-points, 69 bands, k·p interpolation between the k-points): 45 s on 4 vCPUs (AMD EPYC).", "r²SCAN single point with independent-particle optics (12 atoms, 135 k-points, 1 k-point for the optics, 18 empty bands): 29 s on 4 vCPUs (Intel Xeon).", "Together these used 11 vCPU-minutes."]}}